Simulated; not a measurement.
{"formula": "La2Fe", "space_group": "Pnma", "property": "magnetic ground state among collinear orders", "method": {"name": "r²SCAN", "program": "dft", "known_error": "On metals of V to Ni other than oxides and halides in our tests, it told rightly whether a magnet has a net moment or is an antiferromagnet in 82 of 96, made strong magnets' net moments 14% too large on average, and gave moments to 13 of 22 that have no magnetic order. Its competing phases and elements may have used any of our builds. Put on one zero, their energies agreed within 0.13 meV per atom in nine of ten, but about one magnetic run in fifty ended in another state."}, "notes": ["The moments are spins alone, and a site's is that within a sphere whose radius is about 0.4 of its atom's shortest bond.", "A label such as La1 counts that element's sites, in the structure's order.", "r²SCAN puts the magnetic metals Cr, Fe and Co too low in energy beside many of their compounds, so one that has been made can seem unstable, most of all where that element is among its competing phases.", "Plain r²SCAN's moments in the antiferromagnetic metals that we tested were about right where the measured ones are large, but 1 to 2 μB too high where those are about 2 μB or less. Plain r²SCAN also gives moments, small or large, to many metals that have no magnetic order."], "caution": "Some of these results are doubtful; see the notes after them.", "values": {"magnetic_order": "antiferromagnetic", "kind_of_order_is_decided_in_this_method": true, "net_moment_μB_per_formula_unit": 0.0, "site_moments_μB": {"La1": [0.09, -0.09], "La2": [0.07, -0.07], "Fe": [2.61, -2.61]}, "list_of_orders": [{"order": "the ground state's order (spins opposed in all of the Fe–Fe pairs at 4.68 Å and all at 4.76 Å)", "energy_meV_per_magnetic_atom": -73}, {"order": "spins opposed in none of the Fe–Fe pairs at 4.68 Å and all at 4.76 Å", "energy_meV_per_magnetic_atom": -62}, {"order": "spins opposed in all of the Fe–Fe pairs at 4.68 Å and half at 4.76 Å", "energy_meV_per_magnetic_atom": -49}, {"order": "spins opposed in half of the Fe–Fe pairs at 4.68 Å and half at 4.76 Å", "energy_meV_per_magnetic_atom": -47}, {"order": "parallel spins", "energy_meV_per_magnetic_atom": 0}]}, "structure": {"cell": {"a": 7.543, "b": 5.175, "c": 8.672}, "sites": [["La", "4c", 0.0289, 0.25, 0.1644], ["La", "4c", 0.1317, 0.25, 0.6026], ["Fe", "4c", 0.2556, 0.25, 0.9088]], "relaxed_in": "r²SCAN", "starting_structure": "a calculated one from the Alexandria database"}, "ground_state": {"method": "r²SCAN", "program": "dft", "energy_above_hull_meV_per_atom": 205}, "notes_on_the_results": {"notes": ["By their coarse meshes of k-points, the list's energies can be several meV off.", "Spins are opposed in all of the Fe–Fe pairs at 4.67 Å and in all at 4.77 Å. The spins form alternating (100) layers, 3.8 Å apart.", "This is the lowest state found from 13 collinear starts. The list's distances and energies, per Fe, are from rougher runs with fewer k-points, on the structure relaxed from parallel spins. With the two compared states relaxed and with the full k-points, this state lies 82 meV per Fe below parallel spins. The list leaves out further states, from −43 up."]}}